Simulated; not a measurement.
{"material": "amorphous Hf₆₈Zr₃₂ oxynitride with 41% N", "family": "amorphous high-κ oxides", "design": {"base": "Hf", "second": "Zr", "second_percent": 32, "third": null, "third_percent": 0, "fourth": null, "fourth_percent": 0, "nitrogen": 41}, "nominal_atomic_percent": {"Hf": 25.57, "N": 25.59, "O": 36.82, "Zr": 12.03}, "method": "One cell of this glass, which learned potentials quenched from the melt and DFT then relaxed. One cell's values scatter about the glass's. Springs kept the hot anions from pairing. So fast a quench leaves more disorder than a real glass has, and the composition may really crystallise or unmix. VASP then calculated the cells in r²SCAN+rVV10 at one k-point, without spin. A cell counts as relaxed if no force is over 0.15 eV/Å. A learned potential proposes how the ions follow a strain or a field, and directions in which it slides are pinned. That can leave one cell's modulus a fifth too high. The moduli are Voigt's averages, an upper bound. Neighbours are counted within 1.32 times the cation's usual distance to its three nearest anions, and their means are over the cations. The mean bond length averages each kind of bond's median. The formation energy is from the elements' crystals and molecules, whose runs had their own cutoff and k-meshes, with no correction. The electrons' responses are plain r²SCAN's. The spectrum is of independent electrons on a finer mesh, with the empty bands raised by HSE06's shift. Tauc's line is fitted where α is 30,000 to 200,000 per cm, and no gap is given where it ends well below the cells' lowest transitions. The index is at 633 nm, from ε∞ in a finite field, with that spectrum's dispersion.", "check_against_measurements": {"summary": "Against measurements on dense films and bulk glasses of oxides and oxynitrides, this method's mean error, and its root-mean-square error in a change, were: density 1% low and 5% (45 cases); Young's modulus 18% low and 21% (29 cases); index 1% high and 3% (34 cases); dielectric constant κ 3% low and 37% (76 cases); Tauc gap 13% low and 23% (31 cases, and 1 with no value). Over amorphous materials of all sorts, they were 1% high and 2% for 50 bond lengths, and 1% high and 13% for 53 coordination numbers. No formation energy or thermal conductivity was compared.", "properties": {"density": {"bar": "met", "least_change_taken_as_resolved": "12%"}, "Young's modulus": {"bar": "missed, with an error in a change of 21% (23% among films), against a bar of 11% and 64% for predicting no change", "least_change_taken_as_resolved": "26%"}, "refractive index": {"bar": "missed, with an error in a change of 4.1% among films, against a bar of 3.5% and 19% for predicting no change", "least_change_taken_as_resolved": "7%"}, "dielectric constant κ": {"bar": "missed, with an error in a change of 37% (45% among films), against a bar of 15% and 90% for predicting no change", "least_change_taken_as_resolved": "57%"}, "Tauc gap": {"bar": "missed, with an error in a change of 23%, against a bar of 9% and 39% for predicting no change", "least_change_taken_as_resolved": "26%"}, "mean bond length": {"bar": "missed, with an error in a change of 2.7% among films, against a bar of 2% and 22% for predicting no change", "least_change_taken_as_resolved": "4%"}, "mean coordination number": {"bar": "missed, with an error in a change of 13% (15% among films), against a bar of 10% and 69% for predicting no change", "least_change_taken_as_resolved": "17%"}}}, "known_limit": "In the comparison with measurements, five of nine films with much La or Zr had a calculated κ of 1.6 to 1.8 times the measured one, though two of LaLuO₃ had a third too little. So a rise in κ that comes from adding either may not be real.", "atoms_in_the_cell": {"Hf": 26, "N": 26, "O": 37, "Zr": 12}, "density_g_per_cm3": 8.377, "youngs_modulus_gpa": 158.853, "mean_coordination": 5.842, "mean_bond_length_angstrom": 2.129, "formation_energy_ev_per_atom": -2.835, "static_dielectric_constant": 22.295, "refractive_index": 2.432, "tauc_gap_ev": 3.228, "bulk_modulus_gpa": 144.301, "shear_modulus_gpa": 60.331, "electronic_dielectric_constant": 5.558, "hse06_gap_between_levels_at_gamma_ev": 3.295, "failures": [], "structure_from_the_learned_potential": {"cubic_cell_side_angstrom": 10.953, "positions_angstrom": {"Hf": [[1.659, 5.508, 1.825], [2.37, 3.941, 7.776], [6.275, 10.816, 4.309], [3.955, 1.144, 6.287], [10.284, 0.243, 0.869], [4.297, 4.141, 4.514], [5.686, 9.04, 7.642], [7.656, 4.789, 10.716], [10.494, 5.996, 9.872], [10.638, 6.464, 6.732], [2.382, 2.451, 0.107], [7.52, 2.675, 3.213], [4.527, 4.718, 10.583], [3.869, 8.878, 3.136], [10.806, 9.566, 9.249], [2.37, 6.477, 4.898], [4.826, 0.82, 1.373], [5.161, 5.787, 6.937], [6.11, 5.893, 2.744], [7.704, 10.418, 10.211], [9.537, 5.903, 3.86], [9.956, 3.298, 1.389], [1.068, 3.706, 4.491], [7.096, 7.708, 5.105], [2.607, 7.005, 8.721], [8.629, 8.667, 2.112]], "N": [[1.045, 10.071, 0.174], [7.76, 6.952, 3.117], [8.604, 4.104, 4.52], [2.065, 0.138, 5.937], [0.428, 1.638, 4.236], [4.24, 9.753, 1.159], [9.069, 7.065, 5.61], [6.156, 1.189, 2.764], [2.716, 4.779, 3.506], [3.262, 5.013, 6.14], [9.412, 9.477, 0.036], [0.458, 5.671, 4.956], [10.362, 7.647, 8.51], [5.467, 6.099, 4.797], [10.362, 9.986, 2.518], [2.632, 4.458, 0.432], [3.946, 5.337, 8.75], [1.873, 9.087, 8.678], [6.936, 9.644, 6.162], [6.675, 7.174, 7.22], [0.886, 3.17, 6.567], [5.957, 5.859, 0.509], [0.089, 4.433, 2.598], [8.483, 6.525, 10.145], [9.733, 4.054, 10.386], [9.136, 1.609, 2.248]], "O": [[4.063, 7.751, 7.429], [1.434, 2.808, 9.279], [6.359, 3.656, 9.611], [6.22, 0.744, 10.867], [9.012, 2.252, 7.485], [6.492, 8.791, 9.473], [8.072, 9.805, 3.681], [3.69, 7.862, 10.254], [1.595, 7.362, 6.694], [4.142, 10.855, 4.19], [5.799, 3.902, 3.134], [2.142, 7.312, 2.771], [4.711, 7.266, 2.198], [5.719, 8.882, 3.945], [8.739, 9.843, 8.423], [3.519, 0.836, 10.086], [3.158, 8.348, 4.977], [9.422, 5.129, 7.693], [9.816, 10.853, 5.955], [4.171, 10.386, 7.458], [3.933, 2.426, 7.845], [5.864, 1.144, 5.954], [6.305, 4.135, 6.731], [6.676, 0.475, 8.47], [1.998, 9.841, 2.958], [0.092, 0.521, 8.442], [0.819, 6.814, 0.271], [10.24, 7.322, 2.399], [7.974, 1.316, 4.82], [0.405, 2.005, 0.534], [7.014, 9.195, 0.97], [1.15, 5.511, 8.531], [9.067, 1.142, 10.281], [3.232, 2.406, 4.794], [2.903, 1.521, 1.926], [4.561, 2.725, 0.167], [8.033, 4.114, 1.648]], "Zr": [[5.423, 8.057, 0.433], [2.881, 9.889, 10.352], [8.266, 7.672, 8.515], [10.298, 2.376, 9.191], [0.405, 1.181, 6.427], [2.221, 0.703, 3.72], [2.559, 9.268, 6.712], [0.776, 8.605, 1.783], [8.268, 3.965, 6.492], [9.636, 0.369, 3.898], [7.972, 0.326, 6.831], [5.408, 1.854, 9.33]]}}, "structure_relaxed_by_dft": {"cubic_cell_side_angstrom": 10.987, "positions_angstrom": {"Hf": [[1.685, 5.522, 1.816], [2.385, 3.967, 7.815], [6.251, 10.868, 4.338], [3.916, 1.171, 6.302], [10.322, 0.238, 0.882], [4.306, 4.137, 4.508], [5.707, 9.108, 7.676], [7.69, 4.793, 10.773], [10.535, 5.998, 9.876], [10.689, 6.503, 6.734], [2.38, 2.444, 0.103], [7.562, 2.672, 3.241], [4.554, 4.717, 10.606], [3.878, 8.905, 3.149], [10.834, 9.593, 9.283], [2.379, 6.486, 4.913], [4.836, 0.834, 1.385], [5.199, 5.831, 6.942], [6.142, 5.909, 2.78], [7.712, 10.451, 10.251], [9.582, 5.92, 3.861], [10.003, 3.307, 1.415], [1.117, 3.684, 4.516], [7.152, 7.785, 5.118], [2.635, 7.042, 8.749], [8.645, 8.688, 2.127]], "N": [[1.046, 10.088, 0.179], [7.785, 6.986, 3.136], [8.646, 4.129, 4.537], [2.059, 0.142, 5.938], [0.415, 1.63, 4.251], [4.251, 9.787, 1.171], [9.128, 7.099, 5.585], [6.204, 1.185, 2.76], [2.745, 4.816, 3.5], [3.29, 5.023, 6.146], [9.427, 9.51, 0.038], [0.474, 5.673, 4.977], [10.387, 7.68, 8.535], [5.481, 6.116, 4.808], [10.379, 9.999, 2.533], [2.643, 4.454, 0.419], [3.963, 5.347, 8.765], [1.872, 9.111, 8.713], [6.966, 9.72, 6.188], [6.699, 7.257, 7.208], [0.922, 3.168, 6.58], [5.978, 5.871, 0.524], [0.118, 4.456, 2.608], [8.501, 6.52, 10.148], [9.769, 4.068, 10.44], [9.178, 1.6, 2.275]], "O": [[4.089, 7.796, 7.459], [1.44, 2.825, 9.306], [6.357, 3.664, 9.704], [6.219, 0.737, 10.896], [9.056, 2.271, 7.53], [6.516, 8.817, 9.508], [8.063, 9.806, 3.709], [3.728, 7.892, 10.279], [1.613, 7.374, 6.729], [4.136, 10.91, 4.158], [5.837, 3.908, 3.177], [2.163, 7.336, 2.761], [4.765, 7.312, 2.217], [5.703, 8.921, 4.018], [8.766, 9.884, 8.469], [3.525, 0.829, 10.105], [3.121, 8.383, 4.979], [9.523, 5.155, 7.733], [9.833, 10.882, 5.977], [4.177, 10.431, 7.413], [3.926, 2.433, 7.876], [5.823, 1.191, 5.947], [6.401, 4.209, 6.829], [6.65, 0.434, 8.488], [1.995, 9.857, 2.95], [0.097, 0.517, 8.469], [0.822, 6.842, 0.248], [10.271, 7.337, 2.398], [7.973, 1.312, 4.841], [0.379, 2.012, 0.504], [7.037, 9.223, 0.977], [1.172, 5.541, 8.557], [9.093, 1.127, 10.328], [3.181, 2.434, 4.786], [2.886, 1.508, 1.916], [4.543, 2.712, 0.149], [8.088, 4.123, 1.678]], "Zr": [[5.455, 8.065, 0.438], [2.893, 9.915, 10.388], [8.295, 7.708, 8.545], [10.337, 2.373, 9.251], [0.393, 1.187, 6.444], [2.204, 0.681, 3.713], [2.555, 9.293, 6.729], [0.777, 8.612, 1.787], [8.342, 3.999, 6.532], [9.637, 0.322, 3.921], [7.993, 0.348, 6.86], [5.405, 1.847, 9.357]]}}, "run_times": ["melt and quench on the learned potential PET-MAD-S 1.6 (with VASP's single points, to correct its pressure), 6 runs (96 to 101 atoms): 6,349 to 12,218 s each on 4 vCPUs (AMD EPYC).", "r²SCAN+rVV10 relaxation in VASP, 6 runs (96 to 101 atoms): 492 to 2,614 s each on 16 vCPUs (AMD EPYC).", "r²SCAN response to a field in VASP, 4 runs (96 to 101 atoms): 979 to 2,492 s each on 16 vCPUs (AMD EPYC, Intel Xeon).", "r²SCAN+rVV10 force constants in VASP, 4 runs (96 to 101 atoms): 543 to 999 s each on 16 vCPUs (AMD EPYC, Intel Xeon).", "r²SCAN+rVV10 elastic constants in VASP, 6 runs (96 to 101 atoms): 887 to 1,796 s each on 16 vCPUs (AMD EPYC, Intel Xeon).", "HSE06 levels in VASP, 4 runs (96 to 101 atoms): 209 to 447 s each on 16 vCPUs (AMD EPYC, Intel Xeon).", "r²SCAN optical spectrum in VASP, 4 runs (96 to 101 atoms): 619 to 1,171 s each on 16 vCPUs (AMD EPYC, Intel Xeon)."]}